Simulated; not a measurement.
{"material": "A free film of rock salt (Fm-3m) MgO with (100) faces, 8 layers of cations thick, in a 2×2 cell, at its crystal's own lattice, with 5 × (H2O taken up) on each face of the cell", "series": ["A free film of rock salt (Fm-3m) MgO with (100) faces, 8 layers of cations thick, in a 2×2 cell, at its crystal's own lattice, with n × (H2O taken up) on each face of the cell. What changes is the number n.", "A free film of rock salt (Fm-3m) MgO with (100) faces, 8 layers of cations thick, in a 2×2 cell, at its crystal's own lattice, with both faces ended alike. What changes is the ending."], "method": "Plane-wave PAW DFT in VASP 6.6.1, with static nuclei and a 600 eV cutoff, on a neutral periodic film of Mg32O42H20 with 14 Å of vacuum and a dipole correction. It was cut from the crystal's r²SCAN+rVV10 structure (indexed on a cell of 4.187, 4.187 and 4.187 Å at 90.0°, 90.0° and 90.0°), with a face of 5.921 × 5.921 Å at 90.0°. Energies are on a 2×2 k-mesh that is shifted off Γ. Levels are on a 3×3 one with Γ, which can miss a band's edge, and so are HSE06's energies, as differences from r²SCAN+rVV10's. One-shot HSE06 is HSE06's energy and levels on r²SCAN+rVV10's orbitals, without self-consistency. There is no vibrational energy, substrate or electrode. The learned potential PET-MAD, with an electrostatic term of ours, relaxed 813 arrangements of a face on 1 cut of the crystal, with the inside held, and then 48 whole films. With its steps, r²SCAN+rVV10 relaxed 3 structures, and this is the lowest that keeps the phase. The others ended +0.05 and +0.11 eV from it. No larger cell was searched, and no other phase unless the film fell into it. Its cations were cut only as they can be in the face's smallest cell. Every atom was free, with no symmetry. The other functionals' values are single points on that structure and on its crystal's. By our own marks, a film keeps its phase if at most a twentieth of its middle layers' bonds break, as few are new, and as vectors they lie within 0.35 Å of the crystal's on average. A bond that moves by over 1.2 Å counts as broken.", "known_errors": ["r²SCAN+rVV10's adsorption energies of water, with no vibrations, against 10 heats measured on oxides' powders: 39% off on average (our mark is 25%), and 10 are too large in size; the changes between them are 59% off (mark 50%), and 26 of 33 go the right way. This missed our marks.", "r²SCAN+rVV10's adsorption energies of water and ammonia, with no vibrations, against 6 from thermal desorption off single faces of TiO2 and MgO: 24% off on average (our mark is 25%), and 5 are too large in size; the changes between them are 40% off (mark 50%), and 6 of 6 go the right way. This met our marks.", "r²SCAN+rVV10's surface energies with water, against 7 measured on powders: 62% off on average (our mark is 25%), and 0 are too large in size; the changes between them are 92% off (mark 50%), and 13 of 17 go the right way. This missed our marks.", "The crystals' ionisation energies in HSE06, one-shot or self-consistent, against 9 from photoemission on oxides and GaN: 7% off on average (our mark is 10%), and 3 are too large in size; the changes between them are 71% off (mark 50%), and 24 of 27 go the right way. This missed our marks.", "A search with twice the effort, from another seed, found a lower form, by over 0.02 J/m², in 3 of 34 films with an ending or moved ions that keep their phase. The largest gain was 0.09 J/m², or 8% of their mean surface energy.", "The records give the forms so found, but a film with no such start may have missed as much.", "With hydrogen on the faces, the levels depend on which of several nearly tied arrangements is lowest. In 33 of our first 94 watered films with several forms, those within 0.1 eV of each other differed by over 0.5 eV in the vacuum's step, and by up to 1.9 eV, or 30% of an ionisation energy.", "In PBEsol, Quantum ESPRESSO's energies for each area differ from VASP's by 1.1% on average, in 82 of our bare films.", "On average over the 12 of our bare MgO films that had both, one-shot HSE06 differs from self-consistent HSE06 by 0.3% in the energy for each area, +0.18 eV (+3.1%) in the ionisation energy and +0.05 eV (+1.3%) in the gap."], "doubts": ["Some of these results are doubtful; see the notes after them."], "thickness_at_the_crystal's_density_nm": 1.67, "r²SCAN+rVV10_phase": "Of the 144 bonds that its middle has as cut, it has broken 0, and it has made 0 new. As vectors they lie 0.02 Å from the crystal's. The coordination there is 6.0. So it keeps its phase.", "energies": {"about": "The film's energy over that of its crystal and the gases, for the area of its two faces, so it's their mean. The cell takes up 10 H2O, as free molecules at 0 K.", "surface_energy_J_per_m2": {"r²SCAN+rVV10": -1.012, "r²SCAN": -0.92, "PBEsol": -1.082, "LDA": -1.724, "one-shot HSE06": -0.667}, "the_compound's_usual_phase": "rock salt (Fm-3m)", "the_film's_energy_over_that_phase's_crystal_and_the_gases_meV_per_cation": {"r²SCAN+rVV10": -138.4, "r²SCAN": -125.8, "PBEsol": -148.0, "LDA": -235.8, "one-shot HSE06": -91.2}, "coverage": "14.26 × (H2O taken up) per nm²", "energy_of_the_change_from_the_bare_film_eV": {"for": "each (H2O taken up)", "r²SCAN+rVV10": -1.005, "r²SCAN": -0.883, "PBEsol": -0.911, "LDA": -1.277, "one-shot HSE06": -0.721, "methods_agree_on_the_sign": "yes"}}, "r²SCAN+rVV10_stress": {"about": "The film's stress beyond its crystal's, as the mean of its two faces. It's positive where a face would shrink, and x is along the cell's first axis.", "surface_stress_N_per_m": {"xx": 0.83, "yy": 0.83, "xy": -0.16}}, "levels_eV": {"the_top's_vacuum_over_the_bottom's": {"r²SCAN+rVV10": 0.0, "r²SCAN": 0.0, "PBEsol": 0.0, "LDA": 0.0}, "about_the_edges": "Against the vacuum beside each face. The film's own edges are its last filled and first empty levels, wherever in the film they lie. The crystal's edges are those of the bulk, placed by the mean potential at the middle layers' cations, so they leave out surface states and confinement.", "the_film's_own_edges": {"r²SCAN+rVV10": {"top": {"ionisation_energy": 4.58, "electron_affinity": 0.63}, "bottom": {"ionisation_energy": 4.58, "electron_affinity": 0.63}, "gap": 3.95}, "one-shot HSE06": {"top": {"ionisation_energy": 5.36, "electron_affinity": 0.64}, "bottom": {"ionisation_energy": 5.37, "electron_affinity": 0.65}, "gap": 4.72}}, "the_crystal's_edges": {"r²SCAN+rVV10": {"top": {"ionisation_energy": 4.57, "electron_affinity": -1.18}, "bottom": {"ionisation_energy": 4.58, "electron_affinity": -1.17}, "gap": 5.75}, "one-shot HSE06": {"top": {"ionisation_energy": 5.35, "electron_affinity": -1.25}, "bottom": {"ionisation_energy": 5.36, "electron_affinity": -1.24}, "gap": 6.6}}, "change_in_the_crystal's_ionisation_energy_from_the_bare_film_as_the_faces'_mean": {"r²SCAN+rVV10": -0.89, "one-shot HSE06": -0.89, "methods_agree_on_the_sign": "yes"}}, "r²SCAN+rVV10_structure": {"about": "Coordinations are Hoppe's effective ones, with their weighted bond lengths. An anion's charge is Bader's, with its hydrogens'. A face's anions are those down to 1.2 Å under its outer layer of cations.", "space_group_within_0.05_A": "C2", "its_cut_leaves_two_like_faces": true, "the_crystal": {"coordination": 6.0, "bond_A": 2.093, "bader_charge_e": 1.67, "anions": ["4 O on 6 cations at 2.09 Å, -1.67 e"]}, "layers_of_cations_from_the_top": {"coordination": [5.9, 5.9, 6.0, 6.0, 6.0, 6.0, 5.9, 5.9], "bond_A": [2.105, 2.09, 2.095, 2.093, 2.093, 2.095, 2.09, 2.104], "bader_charge_e": [1.68, 1.67, 1.67, 1.67, 1.67, 1.67, 1.67, 1.68]}, "spacings_between_them_A": [2.141, 2.088, 2.095, 2.093, 2.094, 2.088, 2.14], "their_changes_from_the_crystal's_percent": [2.3, -0.3, 0.1, 0.0, 0.0, -0.3, 2.2], "each_face's_anions_and_any_foreign_ones_inside": {"top": ["3 O on 5 cations at 2.06 Å, -1.65 e", "1 OH on 0 cations, -0.72 e", "1 OH on 5 cations at 2.20 Å, -0.88 e", "4 OH2 on 1 cation at 2.17 Å, -0.04 e"], "bottom": ["3 O on 5 cations at 2.06 Å, -1.65 e", "1 OH on 0 cations, -0.72 e", "1 OH on 5 cations at 2.20 Å, -0.88 e", "4 OH2 on 1 cation at 2.17 Å, -0.04 e"]}, "cell_A": [[5.921, 0.0, 0.0], [0.0, 5.921, 0.0], [0.0, 0.0, 37.5]], "fractional_positions": {"H": "0.2507 0.2510 0.8129; 0.0814 0.4290 0.7694; 0.4205 0.0736 0.7694; 0.4273 0.4182 0.7689; 0.0748 0.0844 0.7688; 0.5128 0.8199 0.7604; 0.9890 0.6825 0.7604; 0.8216 0.0063 0.7577; 0.6803 0.4963 0.7576; 0.2507 0.7506 0.7242; 0.5006 0.5007 0.2758; 0.2460 0.9302 0.2424; 0.7560 0.0714 0.2423; 0.5696 0.7628 0.2395; 0.4323 0.2389 0.2395; 0.1678 0.6772 0.2311; 0.8340 0.3245 0.2311; 0.8232 0.6704 0.2306; 0.1787 0.3314 0.2306; 0.0013 0.5012 0.1871", "O": "0.2510 0.2513 0.7873; 0.5247 0.9806 0.7541; 0.9772 0.5218 0.7541; 0.9834 0.9758 0.7540; 0.5185 0.5266 0.7540; 0.2507 0.7508 0.6984; 0.2506 0.2507 0.6952; 0.7507 0.7507 0.6945; 0.7507 0.2508 0.6939; 0.4975 0.9982 0.6398; 0.0035 0.5030 0.6398; 0.4974 0.5030 0.6397; 0.0037 0.9981 0.6397; 0.7504 0.2505 0.5839; 0.7504 0.7504 0.5838; 0.2504 0.2505 0.5837; 0.2504 0.7504 0.5833; 0.0002 0.0006 0.5279; 0.5006 0.0006 0.5279; 0.0002 0.5002 0.5279; 0.5006 0.5002 0.5279; 0.2502 0.7506 0.4721; 0.2502 0.2502 0.4721; 0.7506 0.7506 0.4721; 0.7506 0.2502 0.4720; 0.5004 0.5004 0.4167; 0.0004 0.5004 0.4162; 0.5004 0.0004 0.4162; 0.0004 0.0004 0.4160; 0.7481 0.2537 0.3602; 0.2530 0.7474 0.3602; 0.7481 0.7475 0.3602; 0.2529 0.2535 0.3602; 0.0007 0.0006 0.3061; 0.5006 0.0006 0.3055; 0.0006 0.5006 0.3047; 0.5007 0.5007 0.3015; 0.2764 0.7684 0.2459; 0.7255 0.2332 0.2459; 0.7303 0.7746 0.2459; 0.2716 0.2271 0.2459; 0.0009 0.5009 0.2127", "Mg": "0.5117 0.0115 0.6967; 0.9896 0.4900 0.6967; 0.5098 0.4908 0.6964; 0.9916 0.0107 0.6964; 0.2505 0.2506 0.6403; 0.7505 0.7506 0.6402; 0.7505 0.2506 0.6393; 0.2505 0.7506 0.6379; 0.0004 0.5002 0.5837; 0.5005 0.0006 0.5837; 0.0004 0.0006 0.5837; 0.5005 0.5002 0.5837; 0.7504 0.7504 0.5279; 0.2503 0.2503 0.5279; 0.7504 0.2503 0.5279; 0.2503 0.7504 0.5278; 0.5004 0.5003 0.4721; 0.0003 0.0004 0.4721; 0.0003 0.5003 0.4720; 0.5004 0.0004 0.4720; 0.2502 0.7504 0.4162; 0.7506 0.2504 0.4162; 0.7506 0.7505 0.4162; 0.2502 0.2504 0.4162; 0.5005 0.5005 0.3621; 0.0005 0.0005 0.3606; 0.5005 0.0005 0.3598; 0.0005 0.5005 0.3597; 0.2407 0.7597 0.3036; 0.7606 0.2415 0.3036; 0.7614 0.7617 0.3033; 0.2399 0.2396 0.3033"}}, "notes_on_the_results": {"doubts": ["Some of its molecules are on no cation, and can turn at little cost, so its levels and the vacuum's step are those of just one of many nearly tied arrangements."]}, "run_times": ["a crystal's r²SCAN+rVV10 relaxation in VASP, with steps from PET-MAD (2 atoms): 89 s on 8 vCPUs (AMD EPYC).", "a search of the faces with the learned potential PET-MAD, 5 runs (16 to 94 atoms): 85 to 915 s each on 16 vCPUs (AMD EPYC, Intel Xeon).", "a film's r²SCAN+rVV10 relaxation in VASP, with steps from PET-MAD (16 atoms): 178 s on 16 vCPUs (AMD EPYC).", "a film's r²SCAN+rVV10 relaxation in VASP, with steps from PET-MAD, 3 runs (94 atoms): 593 to 955 s each on 32 vCPUs (AMD EPYC, Intel Xeon).", "relaxations with the learned potential PET-MAD (94 atoms): 31 s on 8 vCPUs (Intel Xeon).", "a film's single points in VASP, in r²SCAN+rVV10, r²SCAN, PBEsol and the LDA, with Bader's charges by critic2 (94 atoms): 1,208 s on 32 vCPUs (AMD EPYC).", "a film's one-shot HSE06 single point in VASP, after one in r²SCAN+rVV10 (94 atoms): 894 s on 32 vCPUs (AMD EPYC).", "a crystal's single points in VASP, in r²SCAN+rVV10, r²SCAN, PBEsol and the LDA, with Bader's charges by critic2, 3 runs (2 to 8 atoms): 55 to 168 s each on 8 vCPUs (AMD EPYC).", "a crystal's one-shot HSE06 single point in VASP, after one in r²SCAN+rVV10, 3 runs (2 to 8 atoms): 62 to 173 s each on 8 vCPUs (AMD EPYC).", "a film's single points in VASP, in r²SCAN+rVV10, r²SCAN, PBEsol and the LDA, with Bader's charges by critic2 (16 atoms): 164 s on 16 vCPUs (AMD EPYC).", "a film's one-shot HSE06 single point in VASP, after one in r²SCAN+rVV10 (16 atoms): 203 s on 16 vCPUs (AMD EPYC).", "a molecule's r²SCAN+rVV10 relaxation in VASP, and its single points in the other functionals (3 atoms): 457 s on 16 vCPUs (AMD EPYC)."]}